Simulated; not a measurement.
{"formula": "Mo2SeS3", "space_group": "P3m1", "property": "point defect", "of": {"defect": "F on Se's site"}, "method": {"name": "r²SCAN+rVV10 supercell at one k-point, searched from several starting structures in PBEsol, corrected for its size, and set against HSE06's band edges", "program": "VASP 6.6.1, with our DFT code for the band edges and the permittivity, and pydefect 0.10.1 for the correction", "known_error": "Twenty donors' levels were 0.15 eV from measured ones on average, but the seven deeper than 0.1 eV were 0.4 off and the worst 1.4; formation energies were 0.5 eV off for Schottky and Frenkel pairs, nearly all in halides, and a like calculation of neutral oxygen vacancies was 0.8 eV off."}, "notes": ["Charges from +1 to −1 were calculated, in a supercell of 54 atoms whose images lie 9.6 Å apart. There, at one mean-value k-point, away from Γ, VASP relaxed nine defect structures with PBEsol, and then, with r²SCAN+rVV10, the best at each charge that the defect held. A relaxation stops, often at its first step in the second functional, once it is predicted to gain under 4 meV more in the first or 8 meV in the second, and that gain is counted. One that runs out of steps may have up to 50 meV left. The size correction (after Kumagai and Oba) uses a static permittivity of 6.1 to 15.4 by axis.", "F₂ is taken as no richer than at 1000 K and 1 bar, and all else is at 0 K.", "Only the nearest neighbours are listed, so longer bonds may be left out."], "caution": "Some of these results are doubtful; see the notes after them.", "values": {"host_band_gap_eV": 1.17, "stable_charges": [1, 0], "further_charges_may_be_stable": true, "transition_levels": [{"charges": "+1/0", "above_valence_band_eV": null, "below_conduction_band_eV": null}], "formation_energy_with_fermi_level_at_valence_band_top_eV": {"+1": 0.58, "0": null, "-1": 2.66}, "formation_energy_with_fermi_level_in_mid_gap_eV": 1.17, "growth_for_these_energies": {"favours_the_defect": "most", "chemical_potentials_from_elements_at_0_K_eV": {"F": -3.47, "Se": -1.13}, "in_equilibrium_with": ["the phases into which the crystal would decompose, in its place", "elemental Mo", "solid MoS₂ from the Materials Project", "solid MoF₃ from the Materials Project"]}, "unpaired_electrons": {"+1": 0, "0": 1}}, "structure": {"cell": {"a": 3.205, "c": 12.595}, "sites": [["Mo", "1a", 0, 0, 0], ["Mo", "1b", "1/3", "2/3", 0.4899], ["Se", "1a", 0, 0, 0.6252], ["S", "1a", 0, 0, 0.3682], ["S", "1b", "1/3", "2/3", 0.1228], ["S", "1b", "1/3", "2/3", 0.8773]], "relaxed_in": "r²SCAN+rVV10", "starting_structure": "a calculated one from the Materials Project"}, "ground_state": {"method": "r²SCAN+rVV10", "program": "our DFT code", "energy_above_hull_meV_per_atom": 7, "magnetic_order": "none"}, "notes_on_the_results": {"notes": ["Aligned by the mean electrostatic potential, HSE06's valence-band top lies 0.26 eV below r²SCAN+rVV10's, and its conduction-band bottom 0.08 eV above r²SCAN+rVV10's, whose gap is 0.83 eV with the supercell's settings. Unless it is said below, a deep level stays put while those edges move, so its depth changes by that edge's shift.", "It isn't known whether the defect can turn negative.", "At a charge of +1, it has 3 Mo at 2.20 Å, where Se had 3 Mo at 2.52 Å, and lies 0.5 Å off the site. At a charge of 0 the defect has the localised electron. 51% of its orbital is on one Mo, with 14% in all on two more Mo nearby. The first Mo's bond to F, of 2.20 Å, lengthens by 0.33 Å, its 3 bonds to S, of 2.39 Å, shorten by 0.02 Å, and its 2 bonds to Se, of 2.52 Å, hardly change.", "At a charge of −1 it or the atoms near it can rearrange, but the best such structure that was found misses being stable by 0.28 eV where it comes nearest: it has 2 Mo at 2.15 to 2.17 Å, where Se had 3 Mo at 2.52 Å, and lies 0.5 Å off the site.", "These energies put the crystal 7 meV per atom above its competing phases of other formulas, which is within the functional's error, so it is taken as level with them, which narrows the chemical potentials' range or fixes them.", "The following capture's numbers are only for information, and aren't settled, since the energy of one of its two charges isn't. At a charge of 0 the defect can capture a hole from the valence-band top, which frees 0.63 eV. The atoms then move, by 1.8 amu^½ Å in mass-weighted distance, and give 0.27 eV to phonons, so the emission peaks at 0.36 eV. By the forces that set off that motion, the phonons' mean energy is 28 meV, and so the Huang–Rhys factor is 9.7. That makes the band 0.20 eV wide at half its height in the cold, and 0.29 eV at 300 K. The two states' parabolas cross 0.12 eV up, which is the classical barrier to capture without light. Any error in HSE06's gap passes into these energies.", "At a charge of 0 the electron is loosely trapped. In our tests such ones came out up to 1.1 eV deeper than in HSE06, so that charge's energy and levels aren't settled.", "These numbers aren't settled, and are only for information. With the Fermi level at the valence-band top, the formation energy came out at 1.21 eV at a charge of 0. A localised carrier's energy is from an orbital of the distorted cell without it, and moves with its band edge from r²SCAN to HSE06. Counted from the valence-band top, the runs put the level (+1/0) at 0.63 eV.", "The remaining notes are on the crystal's structure and ground state.", "An estimate puts this formula's other structure higher. It rests on a stored DFT result in our DFT code's r²SCAN, shifted by a fit to the scale of our DFT code's r²SCAN+rVV10. Only the shift depends on a structure that a learned potential relaxed.", "At its size, the gap in r²SCAN+rVV10 is typically 20 to 40% too narrow, by our tests, and can be under half the real one."]}, "run_times": {"this_property": ["Our DFT code, r²SCAN single point, 2 runs (6 atoms): 5 s (98 k-points) and 9 s (432 k-points) on 4 vCPUs (Intel Xeon).", "Our DFT code, r²SCAN single point with band energies, 3 runs (6 atoms, 225 k-points): from 6 s (bands at 4 k-points) to 17 s (bands at 179 k-points) on 4 vCPUs, summing to 31 s.", "Our DFT code, HSE06 single point with band energies (6 atoms, 225 k-points, bands at 2 k-points): 55 s on 16 vCPUs (AMD EPYC).", "Our DFT code, HSE06 single point (6 atoms, 225 k-points): 40 s on 16 vCPUs (AMD EPYC).", "Our DFT code, r²SCAN DFPT Γ-point phonons, permittivity and Born charges with their ground state (6 atoms, 225 k-points, 225-point k-mesh for the density and further k-points of its own for the field's response): 19 s on 16 vCPUs (AMD EPYC).", "pydefect, finite-size charge corrections, 11 runs: 2 to 3 s each on 4 vCPUs (AMD EPYC), summing to 24 s.", "Its runs, timed or not, include those on the perfect crystal, and any on an element, but not those behind its hull of competing phases."]}}